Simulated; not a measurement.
{"formula": "Pb3ZrF10", "space_group": "Cmcm", "property": "elastic stiffness", "method": {"name": "r²SCAN, from the stresses under small strains with the atoms relaxed, at 0 K", "program": "dft", "known_error": "In our tests of r²SCAN on semiconductors and insulators without moments, the bulk modulus was typically 6% from the measured one (167 crystals), and the shear modulus 4%, mostly too high (57)."}, "notes": ["The values leave out spin–orbit coupling.", "The remaining notes are on the crystal's structure and ground state.", "The gap of a halide in r²SCAN is typically 25 to 35% too narrow, by our tests.", "With spin–orbit coupling a gap in r²SCAN is usually too narrow, so it needn't be nearer the real one than the gap without."], "caution": "Some of these results are doubtful; see the notes after them.", "values": {"bulk_modulus_GPa": null, "shear_modulus_GPa": null, "young_modulus_GPa": null, "poisson_ratio": null, "elastically_stable": null, "elastic_constants_GPa": null, "density_g_per_cm3": 7.42}, "structure": {"cell": {"a": 10.547, "b": 12.744, "c": 6.013}, "sites": [["Pb", "4c", 0, 0.1115, 0.25], ["Pb", "8g", 0.2151, 0.394, 0.25], ["Zr", "4c", 0, 0.6821, 0.25], ["F", "8e", 0.1363, 0, 0], ["F", "8f", 0, 0.3981, 0.0457], ["F", "8g", 0.167, 0.5899, 0.25], ["F", "16h", 0.121, 0.2256, 0.5394]], "relaxed_in": "r²SCAN", "starting_structure": "a measured one from the Crystallography Open Database"}, "ground_state": {"method": "r²SCAN", "program": "dft", "energy_above_hull_meV_per_atom": 0, "magnetic_order": "none"}, "notes_on_the_results": {"notes": ["A strain of about 1% moves atoms by up to 0.25 Å, and that cell ends about 3 meV per atom below the relaxed crystal. So the crystal is unstable, or only a small barrier keeps it from a lower structure, and there are no reliable elastic constants. Atoms of the site Pb2, counting that element's sites in the structure's order, move furthest, one of them roughly along c, under the strain ε₂ = +1%, ε₅ = −1.5% (x along a and y in the plane of a and b).", "A linear fit to the stresses all the same gives, in GPa, C₁₁ = 114, C₁₂ = 51.7, C₁₃ = 65.0, C₂₂ = 98.9, C₂₃ = 44.3, C₃₃ = 113, C₄₄ = 16.4, C₅₅ = −13.4, C₆₆ = 30.2 (atoms relaxed under strains of about 1%, x along a and y in the plane of a and b). By those the crystal would be mechanically unstable, but such a fit can't show that it is. These numbers may be far off, and don't count as results.", "That fit includes the lower structure's stress, so its numbers aren't this crystal's."]}, "run_times": {"this_property": ["r²SCAN relaxation in a fixed cell for the elastic constants, 3 runs (28 atoms, 54 k-points): from 26 s (6 steps) to 40 s (8 steps) on 16 vCPUs (AMD EPYC), summing to 94 s.", "r²SCAN relaxation in a fixed cell for the elastic constants, 3 runs (28 atoms, 54 k-points): from 86 s (8 steps) to 6.2 min (6 steps) on 4 vCPUs, summing to 9.6 min.", "Together these used 64 vCPU-minutes."]}}